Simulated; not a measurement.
{"molecule": "TaHCl4", "what": "The cross section and rate for the ionisation of tetrachlorohydridotantalum by electrons, with its polarisability, in the gas", "formula": "HCl4Ta", "about": "Each species is calculated as one molecule in vacuum, in its lowest form found. Molecules are chosen to fill series, and some have never been made.", "series": ["The ions of MHCl4, in the gas", "The ions of TaCl4X, in the gas", "The ions of TaH₅₋ₙClₙ, in the gas", "The ions of TaHClₙ, in the gas"], "method": {"structure": "The lowest form found of the neutral, a singlet, from starts that the learned potential OrbMol-v2 proposed. It was relaxed in ωB97X-D3(BJ), in PySCF.", "cross_section": "The binary-encounter-Bethe (BEB) model of Kim and Rudd (Phys. Rev. A 50, 3954), a formula with no fitted constant, on the binding and kinetic energies of Hartree–Fock orbitals from PySCF 2.15.1. Those are in def2-TZVP. The level with the largest share (96%) of the orbital that ωB97X-D3(BJ)'s ion lacks is moved to ωB97M-V's vertical ionisation energy, as is any that lies above that, and the others keep Hartree–Fock's energies, which are often too deep. The rates depend strongly on those levels, so they're rougher than the peak. It's the total over all the ions that a collision gives, but leaves out excitation followed by autoionisation. Orbitals of like energies are listed together. Atoms beyond Ne have that basis uncontracted, and SBKJC core potentials, after Huo and Kim (Chem. Phys. Lett. 319, 576). Ionisation from those cores is left out.", "on_G₀W₀'s_levels": "The same sum, on ωB97X-D3(BJ)'s orbitals in that basis, with their binding energies from PySCF's G₀W₀ (density-fitted, by analytic continuation), and with no level moved. Each estimates a band of the photoelectron spectrum, without spin–orbit coupling, though beyond about 20 eV a real band often breaks up into satellites. Levels that DFT puts deeper than 40 eV only keep DFT's energies, and are marked so. A level's make-up is Löwdin's, in the free atoms' orbitals.", "dipole_and_polarisability": "ωB97M-V without its VV10 term, in PySCF, with all electrons in x2c-TZVPPall and diffuse functions. The polarisability is the electronic part alone, from the dipole in small static fields."}, "checks_against_measurements": ["On 1 measured peak cross section of a transition metal's compound, BEB on Hartree–Fock's levels is off by 0.30 Å² (2.0%), but that is too few to judge. BEB on G₀W₀'s levels is off by 9.7%.", "The rates, and the cross sections away from the peak, aren't checked.", "On 23 measured first photoelectron bands of transition metals' compounds (mostly closed shells), G₀W₀ is off by a mean of 0.25 eV (2.6%) and at most 0.7 eV, which passes the limit of 5% that was set beforehand. Their deeper levels aren't checked.", "On 16 measured polarisabilities (of hydrides, halides, three metallocenes and OsO4), ωB97M-V is off by a mean of 0.31 Å³ (3.6%), which passes the limit of 6% that was set beforehand, as do its trends. It had no case like this one, so this counts as unchecked."], "vertical_ionisation_energy_eV": {"ωB97M-V": 10.85, "PBE0-D3(BJ)": 10.54, "r²SCAN-D4": 10.33, "B2GP-PLYP-D3(BJ)": 10.67, "CCSD(T)": 10.81}, "Hartree–Fock_orbitals_[binding_eV,kinetic_eV,electrons]": [[11.9, 25.8, 2, "moved to the ionisation energy"], [12.7, 25.0, 4], [12.9, 23.9, 2], [14.0, 26.0, 2], [14.1, 21.8, 4], [14.6, 21.6, 2], [15.1, 21.9, 4], [15.2, 27.2, 2], [15.8, 27.2, 2], [16.3, 22.4, 2], [29.7, 16.0, 4], [30.4, 15.6, 4], [53.2, 46.5, 6], [92.2, 36.1, 2]], "BEB_cross_section_Å²": {"12 eV": 0.142, "15 eV": 1.29, "20 eV": 5.36, "30 eV": 10.7, "50 eV": 15.0, "70 eV": 15.8, "100 eV": 15.3, "200 eV": 12.0, "500 eV": 6.96, "1000 eV": 4.19}, "its_peak": {"eV": 72, "Å²": 15.8}, "BEB_rate_coefficient_for_Maxwellian_electrons_m³_per_s": {"kT = 2 eV": {"value": 2e-16, "with_the_methods'_highest_and_lowest_ionisation_energies": [2e-16, 2.3e-16]}, "kT = 3 eV": {"value": 2.2e-15, "with_the_methods'_highest_and_lowest_ionisation_energies": [2.2e-15, 2.3e-15]}, "kT = 5 eV": {"value": 1.8e-14, "with_the_methods'_highest_and_lowest_ionisation_energies": [1.8e-14, 1.8e-14]}, "kT = 10 eV": {"value": 1e-13, "with_the_methods'_highest_and_lowest_ionisation_energies": [1e-13, 1.1e-13]}}, "on_G₀W₀'s_levels": {"G₀W₀_levels_[binding_eV,kinetic_eV,electrons,make-up]": [[11.0, 26.3, 2, "67% Cl 3p, 20% H 1s"], [11.8, 25.4, 4, "99% Cl 3p"], [12.1, 24.3, 2, "99% Cl 3p"], [13.0, 22.0, 4, "91% Cl 3p"], [13.0, 26.2, 2, "92% Cl 3p"], [13.6, 22.6, 4, "61% Cl 3p, 26% Ta 5d"], [13.9, 21.7, 2, "74% Cl 3p, 25% Ta 5d"], [14.0, 27.6, 2, "80% Cl 3p"], [14.4, 27.7, 2, "70% Cl 3p, 23% Ta 5d"], [14.9, 22.6, 2, "77% Cl 3p"], [24.9, 16.1, 4, "91% Cl 3s"], [25.5, 15.6, 4, "88% Cl 3s"], [47.9, 46.4, 6, "98% Ta 5p", "DFT's"], [82.4, 36.6, 2, "98% Ta 5s", "DFT's"]], "BEB_cross_section_Å²": {"12 eV": 0.151, "15 eV": 2.27, "20 eV": 7.04, "30 eV": 13.0, "50 eV": 17.5, "70 eV": 18.2, "100 eV": 17.4, "200 eV": 13.5, "500 eV": 7.73, "1000 eV": 4.64}, "its_peak": {"eV": 69, "Å²": 18.2}, "BEB_rate_coefficient_for_Maxwellian_electrons_m³_per_s": {"kT = 2 eV": 3e-16, "kT = 3 eV": 3.1e-15, "kT = 5 eV": 2.3e-14, "kT = 10 eV": 1.3e-13}, "agreement": "Its first level, at 10.99 eV, is 1% above ωB97M-V's vertical ionisation energy. Its peak is 15% above that on Hartree–Fock's levels, and its rate at kT = 3 eV is 42% above theirs."}, "in_ωB97M-V": {"dipole_moment_D": 0.41, "mean_polarisability_Å³": 15.1}, "atoms_in_ωB97X-D3(BJ)_Å": "Ta 0.000 0.000 0.000; H 0.246 1.137 -1.273; Cl 2.258 -0.206 -0.351; Cl -2.132 0.792 -0.305; Cl -0.496 -2.149 -0.519; Cl 0.178 0.693 2.150", "run_times": ["ωB97X-D3(BJ) relaxations of a neutral species, with its vibrations, and its single points in four functionals and with spin–orbit coupling, and its ions at that structure, its Hartree–Fock orbitals and its dipole in small fields, in PySCF (6 atoms): 520 s on 8 vCPUs (AMD EPYC).", "ωB97X-D3(BJ) single points of a neutral and its cation, with the neutral's Hartree–Fock orbitals and G0W0 levels, in PySCF (6 atoms): 52 s on 4 vCPUs (AMD EPYC)."]}